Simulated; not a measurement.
{"formula": "Co6(P3O10)(P2O7)2", "space_group": "P2_1/m", "property": "orbital make-up of the electronic states", "method": {"name": "r²SCAN+U (U = 2.3 eV on Co), with Löwdin's projections of the states", "program": "our DFT code", "known_error": "In our tests on eleven compounds of Cr to Ni, VASP's U, which acts on other orbitals than our DFT code's, gave the d states 1 to 9 points more of the valence edge, in one made the lowest empty state another band's, and moved the d states' centre up by up to 0.4 eV and the anion's p down by up to 0.6 in the five where those were compared, while another choice of orbitals often changes a share by 10 to 60% of itself."}, "notes": ["Our DFT code projects the states on free atoms' orbitals, made orthogonal by Löwdin's method, and our own script averages over energy, so counts and shares are approximate.", "A shell's centre is the mean energy of the middle 80% of its filled states, over all its element's atoms, and its marks are the means around their 10% and 90% points. Its count includes its share of the bonds, so a formally empty shell has one too.", "Energies are from the Fermi level, and states are counted down to −12 eV. A shell may have gaps between its marks, so its centre is a mean and needn't be a level. Weight in a distant band can pull a mark far out, and the centre too.", "The U lowers the filled states of the shell that it acts on and raises the empty ones, so these figures depend on its size.", "Densities of states are of both spins, and are converged to about 5%, except beside narrow peaks and in dips. Those at the Fermi level are averaged over about 0.1 eV, so beside a steep edge they take in its tail.", "The rest of the states lies in shells that aren't named, such as most elements' outer s, or in no orbital, as between the atoms. Most metals' empty p shells aren't projected on, so their neighbours' counts and shares take in part of that weight.", "The remaining notes are on the crystal's structure and ground state.", "r²SCAN+U can choose the wrong magnetic order, or give one to a crystal that really has none."], "caution": "Some of these results are doubtful; see the notes after them.", "values": {"filled_shells": {"Co 3d": {"electrons_per_atom": 7.1, "centre_eV": -2.94, "lower_mark_eV": -5.8, "upper_mark_eV": -0.5}, "P 3p": {"electrons_per_atom": 1.1, "centre_eV": -6.29, "lower_mark_eV": -10.1, "upper_mark_eV": -2.8}, "O 2p": {"electrons_per_atom": 5.1, "centre_eV": -3.87, "lower_mark_eV": -7.7, "upper_mark_eV": -1.2}}, "states_at_the_fermi_level_per_eV_per_atom": 0.16, "mean_states_per_eV_per_atom_in_ranges_from_the_fermi_level": {"−1.5 to 0 eV": 0.53, "−0.3 to 0 eV": 0.27, "0 to 0.3 eV": 0.09, "0 to 1.5 eV": 0.018}, "shares_at_the_fermi_level_percent": {"Co 3d": 62, "O 2p": 36, "the rest": 1}, "states_at_the_fermi_level_per_eV_per_atom_of_its_element": {"Co 3d": 0.61, "P 3p": 0.003, "O 2p": 0.089}}, "structure": {"cell": {"a": 5.28, "b": 26.49, "c": 6.336, "beta": 106.97}, "sites": [["Co", "4f", 0.1408, 0.1855, 0.278], ["Co", "4f", 0.2176, 0.0545, 0.689], ["Co", "4f", 0.1805, 0.5977, 0.0882], ["P", "2e", 0.571, 0.25, 0.1031], ["P", "4f", 0.2766, 0.1691, 0.81], ["P", "4f", 0.312, 0.025, 0.2058], ["P", "4f", 0.3076, 0.6082, 0.6291], ["O", "2e", 0.3706, 0.25, 0.2328], ["O", "2e", 0.8622, 0.25, 0.2214], ["O", "4f", 0.0872, 0.1649, 0.9515], ["O", "4f", 0.1543, 0.1929, 0.5901], ["O", "4f", 0.1416, 0.0482, 0.9896], ["O", "4f", 0.182, 0.0295, 0.3872], ["O", "4f", 0.1299, 0.5958, 0.3968], ["O", "4f", 0.1398, 0.6263, 0.775], ["O", "4f", 0.4219, 0.1194, 0.8016], ["O", "4f", 0.4, 0.5286, 0.1731], ["O", "4f", 0.4114, 0.5542, 0.7309], ["O", "4f", 0.4649, 0.1417, 0.3677], ["O", "4f", 0.5217, 0.2033, 0.9447]], "relaxed_in": "r²SCAN+U (U = 2.3 eV on Co)", "starting_structure": "a calculated one from the Materials Project"}, "ground_state": {"method": "r²SCAN+U", "program": "our DFT code", "energy_above_hull_meV_per_atom": 11, "magnetic_order": "antiferromagnetic", "kind_of_order_is_decided_in_this_method": false}, "notes_on_the_results": {"notes": ["What a shell has below the lowest energy that is counted, as in the 2s bands of N, O and F, is left out, so its count can be short. That limit may run through a band here, so the marks and centres of P 3p may depend on it.", "Within 1.5 eV of the Fermi level the density of states, per eV and atom and averaged over about 0.1 eV, is highest (0.83) at −1.30 eV. Within 1.5 eV of the Fermi level it is lowest (0.000) at the upper end of that range.", "The remaining notes are on the crystal's structure and ground state.", "The magnetic order is undecided, since the lowest states are too close to rank with confidence.", "The electrons with a U may settle in several states, and this is the lowest that a search found in this cell.", "The ground state's Fermi level lies about 0.1 eV below a gap of about 2.7 eV, with 2 holes between them for every 74 atoms. A functional without exact exchange, or a high symmetry, can spread out a carrier that the real crystal traps.", "The crystal comes out as a metal with its U, which suits insulators: a U favours moments, and an order of charges or orbitals that would open a gap can be missed."]}, "run_times": {"this_property": ["Our DFT code, r²SCAN+U single point with density of states (74 atoms, 126 k-points, 429-point k-mesh for the density of states, spin-polarised): 50 min on 32 vCPUs (Intel Xeon)."]}}